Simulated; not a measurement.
{"material": "amorphous SiO₂/largely crystalline HfO₂ with an oxide layer of 75% Dy and 25% La", "family": "dipole layers between amorphous silica and largely crystalline hafnia", "design": {"dopant": "La", "codopant": "Dy", "share": 75}, "added_cations_1e14_per_cm2": {"Dy": 5.44, "La": 1.81}, "method": "Learned potentials made this structure. NEP89 quenched the two films, and PET-MAD relaxed them, and then, with every mass set to 25 u, melted the middle of the stack at 5000 K, held it at 3200 K for 4.5 ps, cooled it to 1400 K in 9 ps and then to 100 K, and relaxed it. r²SCAN in our DFT code at 500 eV (PAW, Γ point, dipole correction) then relaxed it for up to 12 steps, towards 0.12 eV/Å. Atoms tagged 0 stayed where the potentials put them, and those tagged 2 moved as one body. The undoped stacks' and crystalline oxides' values were calculated beforehand in our DFT code, with the same PAW files. A threshold shift is the vacuum step of a blank, which is the same stack with a layer of HfO₂, less this stack's. The learned potential is poor for open 4f shells, so it melted Y in place of Dy, and only the DFT relaxation tells the two apart. There Dy is trivalent, with its 4f electrons held in the core, so their levels are left out of the gap.", "check_against_measurements": "This method missed its check: for six elements, differences between mean shifts were 0.32 V off, where 0.25 was allowed and predicting no change gives 0.44. That supports a large change's direction, and not its size. The other quantities are unchecked. Measured with Dy alone, in other stacks: about −0.25 V from a 1 nm cap, of which an unknown share reached the interface (Van Elshocht et al., Journal of Vacuum Science and Technology B 27, 209, 2009).", "limits": "There is no silicon channel, gate metal or fixed charge, and the layer was put at the interface by hand. The potentials have no explicit long-range electrostatics. PET-MAD's energies favour large dipoles more than r²SCAN's do, so it probably exaggerates differences between layers. The slab's free faces can set its gap. The melt's height is fixed by an assumed volume for each oxide, which the added thickness mostly repeats.", "note": "This is one small glass. Its step scatters from glass to glass by 0.6 to 1.2 V, depending on the layer, so only the mean of many is a prediction. A state's shares are as our DFT code divides it among the atoms, and another division would give other shares.", "caution": "Some of these results are doubtful; see the notes after them.", "zero_of_the_shifts": "The blank only adds HfO₂ to HfO₂, which should shift nothing, yet its vacuum step lies 0.26 ± 0.05 V from that of the stack with no layer, for an unknown cause. So the zero of these shifts is unsure by about that much, and those from the blank were mostly more negative than the measured ones.", "threshold_shift_of_all_cells_V": {"mean": -0.403, "standard_error": 0.076, "cells": 128, "mean_from_the_stack_with_no_layer": -0.138}, "r2SCAN": {"vacuum_step_hafnia_less_silica_eV": -1.217, "slab_gap_eV": 4.257, "highest_filled_state_shares": {"Si": 0.0, "O": 0.95, "Hf": 0.03, "Dy": 0.01, "La": 0.0}, "lowest_empty_state_shares": {"Si": 0.0, "O": 0.42, "Hf": 0.56, "Dy": 0.02, "La": 0.0}, "threshold_shift_V": -0.262, "largest_force_left_eV_per_angstrom": 0.11, "dopants": {"Dy": {"effective_coordination_number": 5.58, "oxygen_bond_angstrom": 2.286, "share_of_its_oxygens_on_Si": 0.36, "share_of_its_oxygens_on_Hf": 0.82}, "La": {"effective_coordination_number": 5.12, "oxygen_bond_angstrom": 2.415, "share_of_its_oxygens_on_Si": 1.0, "share_of_its_oxygens_on_Hf": 0.09}}, "Si_O_Si_bridges": 38, "oxygens_on_one_Si": 20, "O_O_bonds": 0}, "structure_from_the_learned_potentials": {"cell_angstrom": [10.5, 10.5, 29.0], "elements": "Si O Si O O O O O O Si O O Si O O O Si O O O Si O O O Si O O O O O Si O Si Si Si Si Si Si O O O O O Si Si O O O Si O O Si O Si Si O O Si O Si O O O O Si O O O O O Si O O Hf O O O O O O O O Hf Hf O Hf O O Hf O O O O O O O O O Hf Hf Hf Hf Hf Hf Hf O Hf O O O O O Hf Hf Hf Hf O O O Hf O O O Hf O O O Hf O O O O O Hf Hf O O O O Hf O Hf O O O Dy Dy O O O O Dy O O La Dy O La Dy O Dy O O O", "tags": "00101001100001000111111100000101000011100011011011010110011001000110111021122122111211212121211222121211122111121121221122221122221212211212122111111111111111111111", "positions_angstrom": [[4.132, 8.754, 5.808], [2.688, 8.373, 5.107], [8.169, 10.055, 16.54], [7.721, 10.191, 6.17], [8.367, 10.212, 11.334], [3.812, 10.216, 6.416], [1.936, 1.716, 5.927], [3.803, 2.86, 10.048], [4.836, 7.539, 13.038], [5.612, 3.394, 6.52], [0.353, 2.418, 8.017], [10.269, 0.332, 6.523], [8.254, 7.881, 8.344], [9.58, 2.791, 10.22], [8.756, 3.938, 7.779], [3.432, 5.638, 8.227], [9.342, 2.672, 8.61], [1.206, 3.88, 11.462], [2.242, 5.146, 15.175], [6.018, 1.502, 9.994], [6.371, 7.108, 13.133], [6.035, 4.061, 10.578], [5.66, 0.952, 14.923], [1.337, 6.06, 9.718], [0.407, 1.832, 6.478], [3.043, 1.366, 8.196], [9.001, 9.326, 8.327], [4.945, 4.82, 6.097], [0.233, 7.231, 5.428], [10.081, 5.815, 11.863], [9.237, 6.753, 5.867], [3.262, 7.787, 9.96], [8.638, 3.799, 6.152], [2.546, 6.866, 8.852], [3.883, 5.871, 6.672], [1.753, 7.31, 5.954], [1.043, 5.529, 11.241], [4.584, 0.653, 13.746], [3.767, 0.241, 10.475], [9.83, 2.774, 5.651], [2.514, 5.866, 5.776], [5.71, 3.415, 8.125], [10.446, 1.801, 12.593], [8.947, 3.263, 16.569], [7.04, 8.724, 5.951], [3.412, 1.678, 13.279], [8.685, 10.424, 15.078], [8.46, 1.379, 8.132], [5.372, 2.971, 9.63], [1.488, 1.517, 10.439], [4.424, 7.41, 6.697], [7.548, 8.891, 10.987], [5.634, 8.903, 5.146], [6.004, 4.228, 12.182], [0.401, 2.478, 11.186], [9.16, 6.843, 7.49], [8.917, 5.226, 5.439], [2.955, 1.497, 9.789], [8.002, 7.695, 9.933], [3.354, 1.25, 6.628], [6.888, 8.104, 7.472], [2.2, 6.174, 12.192], [7.098, 3.296, 5.855], [4.581, 2.198, 6.116], [8.854, 0.055, 7.282], [9.462, 4.59, 15.736], [4.564, 4.187, 12.85], [1.863, 7.658, 7.574], [7.196, 3.316, 12.833], [7.348, 8.191, 12.452], [5.362, 0.243, 10.776], [8.114, 7.74, 5.204], [9.223, 1.595, 23.839], [7.238, 10.394, 19.476], [5.14, 5.134, 20.202], [6.414, 1.592, 23.889], [9.224, 5.097, 23.837], [7.941, 8.646, 20.17], [1.484, 3.344, 22.078], [3.979, 8.593, 23.84], [1.24, 10.391, 15.996], [8.119, 5.096, 20.176], [3.67, 3.525, 19.686], [0.018, 10.342, 23.466], [6.376, 6.88, 18.747], [3.332, 10.316, 19.352], [3.974, 1.6, 23.835], [7.345, 0.627, 17.555], [7.851, 1.594, 22.366], [7.95, 1.59, 20.207], [4.015, 6.843, 21.88], [4.938, 7.383, 16.152], [9.23, 8.595, 23.84], [4.368, 3.551, 15.55], [1.348, 0.338, 18.609], [3.971, 5.097, 23.841], [6.413, 5.093, 23.89], [4.009, 3.35, 21.88], [6.583, 4.77, 18.843], [5.268, 6.844, 23.466], [3.132, 7.871, 11.962], [2.602, 5.095, 22.364], [1.896, 1.697, 17.071], [9.011, 6.98, 19.492], [6.911, 6.945, 16.532], [6.734, 3.344, 22.076], [0.021, 6.844, 23.462], [2.996, 1.695, 20.19], [3.723, 9.928, 14.367], [9.346, 9.498, 17.503], [2.453, 5.036, 20.335], [9.26, 3.343, 21.882], [3.086, 3.617, 14.127], [0.88, 9.154, 17.546], [7.851, 5.094, 22.366], [4.775, 7.124, 19.915], [9.263, 10.342, 21.882], [1.164, 5.094, 23.887], [6.14, 5.03, 16.864], [1.676, 6.7, 19.394], [1.164, 1.593, 23.893], [6.42, 8.595, 23.892], [6.737, 10.343, 22.074], [5.263, 3.344, 23.464], [2.994, 9.069, 17.757], [2.92, 8.4, 20.243], [6.739, 6.845, 22.079], [5.271, 10.342, 23.464], [1.487, 10.344, 22.078], [4.013, 10.341, 21.883], [0.067, 5.366, 19.17], [9.264, 6.845, 21.88], [1.315, 7.019, 17.367], [2.606, 8.595, 22.366], [2.6, 1.594, 22.367], [0.199, 8.086, 19.451], [3.586, 6.432, 18.555], [1.49, 6.846, 22.072], [8.07, 3.532, 17.952], [0.014, 3.343, 23.466], [3.795, 1.027, 17.435], [7.855, 8.594, 22.367], [1.17, 8.592, 23.889], [5.33, 9.781, 19.31], [1.773, 2.368, 15.181], [9.525, 3.328, 19.666], [3.928, 5.581, 16.536], [8.62, 6.648, 17.598], [6.048, 9.339, 10.422], [7.172, 6.685, 14.521], [6.674, 5.728, 12.306], [0.783, 4.973, 16.831], [6.93, 8.972, 16.445], [1.867, 9.171, 12.547], [8.038, 1.028, 13.214], [4.609, 9.528, 16.348], [2.454, 3.616, 17.926], [8.79, 4.989, 13.427], [1.564, 0.367, 13.834], [7.979, 2.53, 15.539], [5.943, 2.43, 16.575], [10.342, 2.754, 17.35], [5.363, 3.126, 18.653], [5.554, 0.421, 12.418]]}, "structure_after_r2SCAN": {"cell_angstrom": [10.5, 10.5, 29.0], "elements": "Si O Si O O O O O O Si O O Si O O O Si O O O Si O O O Si O O O O O Si O Si Si Si Si Si Si O O O O O Si Si O O O Si O O Si O Si Si O O Si O Si O O O O Si O O O O O Si O O Hf O O O O O O O O Hf Hf O Hf O O Hf O O O O O O O O O Hf Hf Hf Hf Hf Hf Hf O Hf O O O O O Hf Hf Hf Hf O O O Hf O O O Hf O O O Hf O O O O O Hf Hf O O O O Hf O Hf O O O Dy Dy O O O O Dy O O La Dy O La Dy O Dy O O O", "tags": "00101001100001000111111100000101000011100011011011010110011001000110111021122122111211212121211222121211122111121121221122221122221212211212122111111111111111111111", "positions_angstrom": [[4.132, 8.754, 5.808], [2.688, 8.373, 5.107], [8.432, 10.598, 16.318], [7.721, 10.191, 6.17], [8.478, 10.358, 11.148], [3.812, 10.216, 6.416], [1.936, 1.716, 5.927], [3.835, 2.923, 10.038], [4.927, 7.654, 12.988], [5.612, 3.394, 6.52], [0.353, 2.418, 8.017], [10.269, 0.332, 6.523], [8.254, 7.881, 8.344], [9.612, 2.835, 10.211], [8.756, 3.938, 7.779], [3.432, 5.638, 8.227], [9.342, 2.672, 8.61], [1.258, 3.977, 11.413], [2.494, 5.603, 14.984], [6.087, 1.63, 10.017], [6.489, 7.3, 13.008], [6.103, 4.252, 10.413], [5.92, 1.363, 14.706], [1.333, 6.098, 9.689], [0.407, 1.832, 6.478], [3.043, 1.366, 8.196], [9.001, 9.326, 8.327], [4.945, 4.82, 6.097], [0.233, 7.231, 5.428], [10.113, 5.922, 11.806], [9.237, 6.753, 5.867], [3.271, 7.808, 9.942], [8.638, 3.799, 6.152], [2.546, 6.866, 8.852], [3.883, 5.871, 6.672], [1.753, 7.31, 5.954], [1.07, 5.618, 11.218], [4.75, 0.995, 13.638], [3.836, 0.305, 10.449], [9.83, 2.774, 5.651], [2.514, 5.866, 5.776], [5.71, 3.415, 8.125], [10.522, 1.94, 12.559], [9.274, 3.699, 16.344], [7.04, 8.724, 5.951], [3.62, 2.028, 13.112], [9.112, 10.907, 14.921], [8.46, 1.379, 8.132], [5.401, 3.062, 9.632], [1.543, 1.578, 10.445], [4.424, 7.41, 6.697], [7.63, 9.039, 10.881], [5.634, 8.903, 5.146], [6.095, 4.495, 11.997], [0.464, 2.577, 11.14], [9.16, 6.843, 7.49], [8.917, 5.226, 5.439], [3.004, 1.55, 9.781], [8.026, 7.736, 9.939], [3.354, 1.25, 6.628], [6.888, 8.104, 7.472], [2.229, 6.26, 12.174], [7.098, 3.296, 5.855], [4.581, 2.198, 6.116], [8.854, 0.055, 7.282], [9.751, 5.065, 15.569], [4.626, 4.585, 12.575], [1.863, 7.658, 7.574], [7.172, 3.496, 12.697], [7.389, 8.476, 12.396], [5.432, 0.333, 10.725], [8.114, 7.74, 5.204], [9.616, 2.087, 23.533], [7.754, 10.834, 19.078], [5.481, 5.623, 19.927], [6.807, 2.084, 23.583], [9.617, 5.589, 23.53], [8.285, 9.084, 19.909], [1.877, 3.836, 21.771], [4.372, 9.085, 23.534], [1.363, 10.882, 15.874], [8.494, 5.54, 19.881], [4.004, 4.018, 19.398], [0.411, 10.834, 23.16], [6.859, 7.287, 18.504], [3.744, 10.827, 19.102], [4.367, 2.092, 23.529], [7.374, 1.114, 17.148], [8.244, 2.086, 22.06], [8.368, 2.036, 19.864], [4.408, 7.335, 21.574], [5.312, 7.891, 16.04], [9.623, 9.087, 23.534], [4.611, 4.04, 15.264], [1.688, 0.863, 18.45], [4.364, 5.589, 23.534], [6.806, 5.585, 23.584], [4.402, 3.842, 21.574], [6.906, 5.164, 18.616], [5.661, 7.336, 23.16], [3.2, 7.955, 11.939], [2.996, 5.587, 22.058], [2.191, 2.193, 16.866], [9.345, 7.435, 19.19], [7.267, 7.377, 16.33], [7.127, 3.836, 21.77], [0.414, 7.336, 23.155], [3.371, 2.191, 19.923], [3.893, 10.363, 14.411], [9.411, 10.292, 17.611], [2.807, 5.536, 20.039], [9.653, 3.835, 21.576], [3.233, 4.047, 13.914], [1.188, 9.693, 17.436], [8.244, 5.586, 22.06], [5.199, 7.648, 19.623], [9.656, 10.834, 21.576], [1.558, 5.586, 23.581], [6.441, 5.455, 16.655], [2.061, 7.219, 19.147], [1.557, 2.085, 23.587], [6.813, 9.087, 23.585], [7.13, 10.835, 21.768], [5.656, 3.836, 23.158], [3.25, 9.602, 17.526], [3.313, 8.895, 19.962], [7.132, 7.337, 21.773], [5.664, 10.834, 23.158], [1.88, 10.836, 21.772], [4.407, 10.833, 21.577], [0.42, 5.87, 18.907], [9.657, 7.337, 21.574], [1.694, 7.543, 17.146], [2.999, 9.087, 22.06], [2.993, 2.086, 22.06], [0.531, 8.578, 19.211], [3.982, 6.945, 18.302], [1.883, 7.338, 21.766], [8.393, 3.955, 17.708], [0.407, 3.835, 23.16], [4.106, 1.525, 17.231], [8.249, 9.086, 22.061], [1.564, 9.084, 23.583], [5.726, 10.128, 18.923], [2.0, 2.77, 14.969], [9.908, 3.807, 19.383], [4.228, 6.082, 16.258], [9.103, 7.263, 17.243], [6.135, 9.464, 10.291], [7.326, 6.862, 14.36], [6.823, 5.962, 12.124], [1.049, 5.54, 16.635], [7.365, 9.378, 16.101], [2.066, 9.33, 12.586], [8.159, 1.216, 12.996], [5.059, 10.048, 16.27], [2.754, 4.114, 17.67], [8.842, 5.079, 13.377], [1.751, 0.663, 13.742], [8.31, 3.039, 15.249], [6.208, 2.96, 16.275], [10.663, 3.21, 17.125], [5.678, 3.555, 18.396], [5.66, 0.497, 12.346]]}, "notes_on_the_results": {"known_limit": "Where our DFT code holds a lanthanide's 4f shell in the core, it uses pslibrary's PAW files with an added f projector. That projector was set by agreement with VASP, so a repeat in VASP isn't wholly independent. "}, "run_times": ["melt and quench of 2 cells with the learned potential PET-MAD, 64 runs (164 atoms): 2,496 to 7,906 s each on 4 vCPUs (AMD EPYC, Intel Xeon).", "r²SCAN relaxation in our DFT code, 128 runs (164 atoms): 144 to 1,318 s each on 16 vCPUs (AMD EPYC, Intel Xeon).", "HSE06 single point in our DFT code, 4 runs (164 atoms): 440 to 667 s each on 16 vCPUs (AMD EPYC)."]}